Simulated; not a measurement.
{"formula": "CuAu3Te2", "space_group": "R-3m", "property": "electronic permittivity and Born charges", "method": {"name": "HSE06 perturbation theory, with the ions held, on the structure from r²SCAN+rVV10", "program": "dft", "known_error": "In our tests of HSE06 on 19 crystals without moments, the electronic permittivity was typically 2% from the measured one, and at worst 35% too low."}, "notes": ["The indices and the reflectance, at normal incidence, hold well below the gap and above the vibrations, and the polarisability is by Clausius and Mossotti's relation. A single permittivity is a mean over directions, and the single index and the reflectance follow from the mean electronic permittivity. The principal indices are listed lowest first, and the birefringence is their spread.", "Tensors have x along a and y in the plane of a and b, and a Born tensor is that of the atom at its site's listed position, with a row for each direction of the field.", "The structure's stability wasn't tested in HSE06.", "The values leave out spin–orbit coupling.", "The remaining notes are on the crystal's structure and ground state.", "r²SCAN+rVV10 puts Cu's and Ag's filled d levels too high, so such a compound's gap is typically 0.6 to 1.1 eV too narrow, and can close.", "With spin–orbit coupling a gap in r²SCAN+rVV10 is usually too narrow, so it needn't be nearer the real one than the gap without."], "caution": "Some of these results are doubtful; see the notes after them.", "structure": {"cell": {"a": 7.945, "c": 8.833}, "sites": [["Cu", "3a", 0, 0, 0], ["Au", "9d", 0.5, 0, 0.5], ["Te", "6c", 0, 0, 0.3023]], "relaxed_in": "r²SCAN+rVV10", "starting_structure": "a calculated one from the Open Quantum Materials Database"}, "values": {"electronic_permittivity": 9.79, "refractive_index": 3.13, "principal_refractive_indices": [3.103, 3.103, 3.18], "birefringence": 0.077, "reflectance_below_the_gap": 0.266, "electronic_polarisability_Å3_per_formula_unit": 28.6, "electronic_permittivity_tensor": [[9.63, 0, 0], [0, 9.63, 0], [0, 0, 10.1]], "born_charges_e": [{"site": "Cu", "mean": 1.2, "tensor": [[1.11, 0, 0], [0, 1.11, 0], [0, 0, 1.38]]}, {"site": "Au", "mean": 0.09, "tensor": [[-0.45, 0, 0], [0, 0.79, 0.46], [0, 0.45, -0.09]]}, {"site": "Te", "mean": -0.73, "tensor": [[-0.82, 0, 0], [0, -0.82, 0], [0, 0, -0.56]]}]}, "ground_state": {"method": "r²SCAN+rVV10", "program": "dft", "energy_above_hull_meV_per_atom": 88, "magnetic_order": "none"}, "notes_on_the_results": {"notes": ["Those differ slightly, which adds to the error of any difference between the runs, and can by itself fail a check.", "The field's first k-mesh was too coarse, so HSE06's response is from a finer one.", "Where the gap without exact exchange is narrow or closed, as it is here, HSE06's electronic permittivity can be far off."]}, "run_times": {"this_property": ["HSE06 single point (6 atoms, 54 k-points): 14 s on 16 vCPUs (Intel Xeon).", "HSE06 DFPT permittivity and Born charges with their ground state (6 atoms, 54 k-points): 7.7 min on 16 vCPUs (Intel Xeon).", "r²SCAN DFPT permittivity and Born charges with their ground state (6 atoms, 54 k-points): 1.8 min on 4 vCPUs (Intel Xeon).", "r²SCAN DFPT permittivity and Born charges with their ground state (6 atoms, 175 k-points, 648-point k-mesh for the density and further k-points of its own for the field's response): 93 s on 4 vCPUs (Intel Xeon 6975P-C).", "HSE06 DFPT permittivity and Born charges with their ground state (6 atoms, 256 k-points, further k-points of its own for the field's response): 5.2 min on 32 vCPUs (Intel Xeon).", "Together these used 5.1 vCPU-hours."]}}